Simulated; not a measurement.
{"formula": "CrBr3", "space_group": "R-3", "property": "relaxed structure and ground state", "method": {"name": "PBEsol", "program": "dft", "in_general": "The crystal is relaxed with density functional theory in a plane-wave PAW code, using PBEsol, a GGA functional, with spin. DFT starts from a learned potential's guess (PET-MAD or PET-OMat) where that lies near the starting structure, and from the starting structure too where the guess goes far. A few collinear magnetic orders are tried wherever a moment survives, and the relaxation keeps the starting symmetry unless such an order lowers it. All this is at 0 K, for perfectly ordered crystals, without zero-point energy, spin–orbit coupling, a Hubbard U or long-range dispersion forces.", "caveats": ["It is sometimes given in P3, a subgroup of this structure's R-3."]}, "structure": {"cell": {"a": 6.289, "c": 18.964}, "sites": [["Cr", "6c", 0, 0, 0.1665], ["Br", "18f", -0.0215, 0.3123, 0.0919]], "relaxed_in": "PBEsol", "starting_structure": "a measured one from the Crystallography Open Database", "before_relaxation": {"space_group": "R-3", "cell": {"a": 6.26, "c": 18.2}, "sites": [["Cr", "6c", 0, 0, 0.1667], ["Br", "18f", 0, 0.3333, 0.0887]]}}, "values": {"volume_Å3_per_atom": 27.07, "density_g_per_cm3": 4.47, "formation_energy_eV_per_atom": -0.762, "band_gap_eV": 1.38, "least_direct_gap_eV": 1.46, "magnetic_order": "ferromagnetic", "net_spin_moment_μB_per_formula_unit": 3.0, "largest_atomic_spin_moment_μB": 2.74}, "measured": ["Measured at an unlisted temperature: a = 6.260 Å and c = 18.200 Å (Kongelige Norske Videnskapers Selskab, Forhandlinger 5, 42, 1932; COD 1010151). Cells that old were often given in kX units, and so may be 0.2% too short. The relaxed volume is 5.2% larger. In the measured cell, the relaxed fractional coordinates put every atom within 0.15 Å of its measured place."], "notes_on_the_results": {"notes": ["Relaxed CrBr₃: space group R-3, 8 atoms in the primitive cell, 27.07 Å³ per atom, 4.47 g/cm³", "Neighbours: Cr has 6 Br at 2.48 Å [CrBr₆ octahedron, angles 86 to 93°]. Br has 2 Cr at 2.48 Å (94° apart). The shortest Cr–Cr distance is 3.63 Å.", "The strongest bonds, judged by their lengths, form layers, and the shortest contact between those is Br–Br at 4.04 Å.", "DFT ends in this structure both from the starting structure and from a learned potential's guess.", "Formation energy: −0.762 eV per atom, from bcc Cr (space group Im-3m) and solid Br₂ (space group Cmce).", "Magnetism: ferromagnetic, with a net moment of 3.00 μB per formula unit (μ₀M = 0.323 T). The moments within atomic spheres, whose radii are about 0.4 of each atom's shortest bond and so grow with it, are Cr 2.74 μB.", "This is the lowest state found from ten collinear starts. On the structure relaxed from parallel spins, rougher runs with fewer k-points give the states these energies in meV per Cr, by the share of Cr–Cr pairs that are opposed: parallel, 0; none at 3.63 Å, all at 6.32 Å and none at 7.26 Å, +0.9; 1/3 at 3.63 Å, none at 6.32 Å and all at 7.26 Å, +6.5; 1/3 at 3.63 Å, all at 6.32 Å and all at 7.26 Å, +6.6; all at 3.63 Å, all at 6.32 Å and all at 7.26 Å, +13.4. With the full k-points, and relaxed only where that promised a gain, the best other state lies 0.9 meV per Cr higher. The list leaves out further states, from +6.8 up.", "Band gap (PBEsol): 1.38 eV, indirect, from the zone-boundary point k = (0.5, 0, 0.5) to a point near k = (0.18, 0.31, 1.06). Both edges belong to the majority spin. The least direct gap within one spin is 1.46 eV, at a point near k = (0.33, 0.14, 0.93). Here k is in the reciprocal axes of the conventional cell."]}, "run_times": {"this_calculation": ["PBEsol single point, 12 runs: from 4 s (8 atoms, 32 k-points, light settings) to 11 s (32 atoms, 8 k-points, spin-polarised, light settings) on 4 vCPUs (AMD EPYC), summing to 75 s.", "PBEsol relaxation, 3 runs (8 atoms, 50 k-points, spin-polarised): from 6 s (2 steps) to 12 s (8 steps) on 4 vCPUs (AMD EPYC), summing to 26 s.", "PBEsol relaxation, 2 runs (spin-polarised, 2 steps): 6 s (8 atoms, 200 k-points) and 6 s (16 atoms, 100 k-points) on 16 vCPUs (AMD EPYC).", "PBEsol single point with band energies, 2 runs (8 atoms, 200 k-points, spin-polarised): 5 s (bands at 63 k-points) and 7 s (bands at 75 k-points) on 16 vCPUs (AMD EPYC).", "PBEsol single point with band energies (8 atoms, 200 k-points, bands at 30 k-points, spin-polarised): 9 s on 4 vCPUs (AMD EPYC).", "Together these used 14 vCPU-minutes."]}}